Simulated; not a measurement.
{"formula": "GdDyZn2As2O2", "space_group": "P4mm", "property": "refractive index and optical absorption", "method": {"name": "r²SCAN by independent particles, moved to HSE06's gap, without excitons, local fields, phonons or spin–orbit coupling", "program": "our DFT code", "known_error": "We have no test on magnets or with 4f electrons held in the core, and in our tests on 54 other crystals with direct gaps over 1.2 eV, it missed the refractive index measured below the gap by 3% on average."}, "notes": ["In a magnet one shift for all transitions is crude, and those within an ion's own shell, which colour many such crystals, are missing. The 4f electrons of Dy are held in the core, so every transition from or to them is missing, and the real crystal can absorb light below these onsets. r²SCAN misplaces the f levels of Gd, so the transitions from or to them are unreliable.", "Spin–orbit coupling, which is left out, may lower the onsets.", "The onsets share the error of HSE06's gap. In our tests on six semiconductors with 4f electrons in the core, HSE06's gap was narrower than the measured one, mostly an edge of absorption, by 0.35 eV on average and by up to 0.6.", "The remaining notes are on the crystal's structure and ground state.", "Dy is calculated as trivalent, with its 4f electrons held in the core, so their moment and levels are left out. Its PAW file is pslibrary's, regenerated with an added f projector that was set by agreement with VASP.", "The gap in r²SCAN is typically 20 to 30% too narrow, by our tests.", "r²SCAN can choose the wrong magnetic order, or give one to a crystal that really has none."], "caution": "Some of these results are doubtful; see the notes after them.", "structure": {"cell": {"a": 3.948, "c": 8.89}, "sites": [["Gd", "1a", 0, 0, 0], ["Dy", "1b", 0.5, 0.5, 0.2485], ["Zn", "2c", 0.5, 0, 0.6254], ["As", "1a", 0, 0, 0.4463], ["As", "1b", 0.5, 0.5, 0.8053], ["O", "2c", 0.5, 0, 0.1285]], "relaxed_in": "r²SCAN", "starting_structure": "a calculated one from the Open Quantum Materials Database"}, "values": {"refractive_index_at_long_wavelengths": 3.03, "electronic_permittivity": 9.16, "refractive_index_at_589_nm": 3.43, "refractive_index_at_589_nm_by_polarisation": {"across c": 3.54, "along c": 3.2}, "birefringence_at_long_wavelengths": 0.17, "birefringence_at_589_nm": 0.341, "abbe_number": null, "onset_of_direct_absorption_at_1_per_μm_eV": 2.28, "onset_above_band_gap_eV": 0.53, "onset_of_direct_absorption_at_10_per_μm_eV": 3.0, "direct_absorption_at_589_nm_per_μm": 0.28, "efficiency_of_an_ideal_solar_cell_0.5_μm_thick_by_direct_absorption_percent": 14.4}, "ground_state": {"method": "r²SCAN", "program": "our DFT code", "energy_above_hull_meV_per_atom": 1, "magnetic_order_without_the_4f_moments_of_Dy": "antiferromagnetic"}, "notes_on_the_results": {"notes": ["Every transition is moved up by 0.26 eV, which makes the least direct gap 1.75 eV, as in HSE06. That is also its band gap.", "The transition across r²SCAN's least direct gap is weak: its Kane energy 2|p|²/m is 0.03 eV, as a mean over polarisations (0.04 across c and 0.00 along c). That is summed over the 2 transitions within about 0.03 eV of the lowest. The first transition at that point whose mean Kane energy is 1 eV or more lies 0.70 eV higher.", "Direct absorption that is under 1 per μm, but can still matter in a thick piece, begins at the least direct gap of 1.75 eV.", "Some polarisation reaches 1 per μm at 2.21 eV, and at 2.55 eV all of them do, a spread of 0.35 eV. By axis, it is first reached at 2.21 eV across c and 2.55 eV along c.", "Up to 9 eV, the mean ε₂, smoothed by 0.1 eV, has a peak of 21 at 4.6 eV.", "Light of 589 nm lies above the direct gap, so the index there is the real part of a complex one, which we haven't tested and which can change fast with the wavelength. The mean index rises by 0.4238 from 656 to 486 nm, for an Abbe number of 5.7, which doesn't count, since the crystal absorbs at or near those wavelengths.", "Sunlight (AM1.5G) offers 20.9 mA/cm² above the band gap of 1.75 eV, of which a film 500 nm thick on a mirror, with no reflection at its front, absorbs 10.9. With only the radiative loss of a perfect absorber with that gap, a film's efficiency would be 14.4%."]}, "run_times": {"this_property": ["Our DFT code, HSE06 single point with band energies (16 atoms, 32 k-points, bands at 1 k-point, spin-polarised): 3.5 min on 16 vCPUs (Intel Xeon).", "Our DFT code, PBEsol+U single point (16 atoms, 8 k-points, spin-polarised): 21 s on 4 vCPUs (Intel Xeon).", "Our DFT code, HSE06 single point (16 atoms, 32 k-points, spin-polarised): 81 s on 16 vCPUs (AMD EPYC).", "Our DFT code, r²SCAN single point with independent-particle optics (16 atoms, 150 k-points, 75-point k-mesh for the optics, 185 bands, k·p interpolation between the k-points, spin-polarised): 6.0 min on 4 vCPUs (Intel Xeon).", "Our DFT code, r²SCAN single point with independent-particle optics (16 atoms, 150 k-points, 1 k-point for the optics, 56 empty bands, spin-polarised): 3.5 min on 4 vCPUs (Intel Xeon).", "Together these used 1.9 vCPU-hours."]}}